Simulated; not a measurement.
{"material": "amorphous SiO₂/largely crystalline HfO₂ with an oxide layer of 75% Sr and 25% Mo", "family": "dipole layers between amorphous silica and largely crystalline hafnia", "design": {"dopant": "Sr", "codopant": "Mo", "share": 25}, "added_cations_1e14_per_cm2": {"Mo": 1.81, "Sr": 5.44}, "method": "Learned potentials made this structure. NEP89 quenched the two films, and PET-MAD relaxed them, and then, with every mass set to 25 u, melted the middle of the stack at 5000 K, held it at 3200 K for 4.5 ps, cooled it to 1400 K in 9 ps and then to 100 K, and relaxed it. r²SCAN at 500 eV (PAW, Γ point, dipole correction) then relaxed it for up to 12 steps, towards 0.12 eV/Å. Atoms tagged 0 stayed where the potentials put them, and those tagged 2 moved as one body. The undoped stacks' and crystalline oxides' values were calculated beforehand in the DFT code, with the same PAW files. A threshold shift is the vacuum step of a blank, which is the same stack with a layer of HfO₂, less this stack's.", "check_against_measurements": "This method missed its check: for six elements, differences between mean shifts were 0.32 V off, where 0.25 was allowed and predicting no change gives 0.44. That supports a large change's direction, and not its size. The other quantities are unchecked. No measured shift was compared for Mo. Measured with Sr alone, in other stacks: the most negative of five caps of unknown dose (Kirsch et al., Applied Physics Letters, 2008), whose shifts were 0.25 to 0.6 V in size (Sivasubramani et al., VLSI Symposium 2007).", "limits": "There is no silicon channel, gate metal or fixed charge, and the layer was put at the interface by hand. The potentials have no explicit long-range electrostatics. PET-MAD's energies favour large dipoles more than r²SCAN's do, so it probably exaggerates differences between layers. The slab's free faces can set its gap. The melt's height is fixed by an assumed volume for each oxide, which the added thickness mostly repeats.", "note": "This is one small glass. Its step scatters from glass to glass by 0.6 to 1.2 V, depending on the layer, so only the mean of many is a prediction. A state's shares are as the DFT code divides it among the atoms, and another division would give other shares.", "zero_of_the_shifts": "The blank only adds HfO₂ to HfO₂, which should shift nothing, yet its vacuum step lies 0.26 ± 0.05 V from that of the stack with no layer, for an unknown cause. So the zero of these shifts is unsure by about that much, and those from the blank were mostly more negative than the measured ones.", "threshold_shift_of_all_cells_V": {"mean": -0.851, "standard_error": 0.081, "cells": 127, "mean_from_the_stack_with_no_layer": -0.588}, "r2SCAN": {"vacuum_step_hafnia_less_silica_eV": 1.555, "slab_gap_eV": 1.893, "highest_filled_state_shares": {"O": 0.95, "Si": 0.0, "Hf": 0.04, "Sr": 0.0, "Mo": 0.0}, "lowest_empty_state_shares": {"O": 0.4, "Si": 0.01, "Hf": 0.01, "Sr": 0.02, "Mo": 0.57}, "threshold_shift_V": -2.832, "largest_force_left_eV_per_angstrom": 0.718, "dopants": {"Mo": {"effective_coordination_number": 3.8, "oxygen_bond_angstrom": 1.769, "share_of_its_oxygens_on_Si": 0.25, "share_of_its_oxygens_on_Hf": 0.12}, "Sr": {"effective_coordination_number": 5.06, "oxygen_bond_angstrom": 2.506, "share_of_its_oxygens_on_Si": 0.35, "share_of_its_oxygens_on_Hf": 0.5}}, "Si_O_Si_bridges": 45, "oxygens_on_one_Si": 7, "O_O_bonds": 0}, "structure_from_the_learned_potentials": {"cell_angstrom": [10.5, 10.5, 30.0], "elements": "O O O O O O Si O Si Si Si O O O O O Si Si Si O O O O O O Si Si Si O O O Si O O O O Si O O O O Si O O O O Si Si O O Si Si O O Si O O O O O Si Si Si Si O O O Si O O O Si O O Hf O O Hf Hf Hf O O O Hf O O O O Hf O O O Hf O O Hf O O O O Hf O Hf O O Hf O O O O O O Hf Hf Hf O Hf Hf O O O Hf Hf O Hf O O O Hf O Hf O O O O O O O O Hf Hf O O Hf Sr Sr Sr O O O Mo O Sr O O Sr O O Mo O O O O Sr", "tags": "01000110010010111010110110011101111010000110111101110000110000011010101022221112112112212212212122211122122221112211111112221112121121212122221111111111111111111111", "positions_angstrom": [[2.609, 7.785, 8.491], [9.324, 5.986, 12.048], [5.663, 5.964, 8.708], [4.306, 8.141, 6.543], [8.296, 1.01, 6.38], [0.809, 9.682, 12.628], [7.898, 0.206, 11.451], [8.242, 5.737, 7.703], [5.286, 4.387, 8.642], [9.923, 4.456, 11.982], [10.488, 8.053, 6.657], [6.395, 3.799, 7.632], [3.147, 2.879, 11.77], [2.153, 3.563, 5.923], [5.165, 3.762, 10.103], [1.232, 9.87, 9.59], [2.421, 4.385, 11.628], [8.825, 5.439, 6.217], [1.275, 8.268, 9.319], [3.838, 4.085, 7.98], [4.697, 1.215, 10.376], [9.005, 2.018, 18.788], [0.274, 1.742, 6.213], [7.075, 4.704, 11.88], [6.92, 7.316, 12.463], [6.728, 1.001, 6.71], [0.624, 3.317, 6.457], [3.75, 9.305, 13.998], [7.604, 6.72, 10.087], [9.407, 0.024, 10.855], [6.477, 1.127, 8.338], [5.687, 0.307, 9.474], [3.393, 5.549, 11.972], [6.767, 10.066, 10.43], [5.624, 2.785, 12.455], [6.797, 8.0, 7.727], [0.654, 3.477, 9.597], [1.538, 8.068, 6.139], [9.853, 0.628, 8.407], [2.889, 5.972, 6.468], [6.051, 10.086, 6.286], [1.522, 8.318, 12.346], [0.77, 1.908, 10.148], [4.785, 4.361, 5.563], [3.546, 0.405, 13.996], [1.924, 4.348, 10.075], [4.676, 2.644, 11.193], [0.058, 0.468, 9.816], [9.567, 6.902, 5.919], [9.868, 4.075, 10.381], [6.958, 8.592, 13.59], [7.758, 6.163, 11.644], [9.976, 4.324, 5.887], [4.895, 9.647, 8.607], [7.15, 6.618, 8.52], [6.222, 2.207, 5.726], [5.365, 8.985, 13.783], [1.408, 7.655, 10.815], [7.487, 4.775, 5.454], [0.604, 3.731, 8.011], [3.409, 4.463, 6.446], [5.507, 8.925, 7.289], [6.265, 3.812, 6.012], [7.303, 3.114, 12.52], [1.101, 7.076, 13.335], [0.049, 7.833, 8.309], [7.668, 1.794, 11.558], [2.859, 7.511, 6.907], [0.987, 4.23, 12.492], [9.984, 9.557, 6.308], [7.689, 9.878, 12.824], [9.77, 0.587, 6.8], [8.93, 3.651, 22.532], [1.937, 8.902, 22.539], [7.181, 10.316, 23.018], [3.681, 1.256, 24.546], [2.104, 5.4, 15.732], [2.085, 9.273, 17.113], [1.919, 3.403, 20.375], [5.432, 2.403, 24.12], [1.981, 7.508, 18.628], [8.827, 10.03, 18.902], [3.686, 8.947, 24.497], [0.172, 0.794, 19.161], [7.596, 0.893, 16.394], [1.934, 6.18, 22.73], [7.183, 6.507, 24.542], [1.875, 4.886, 18.857], [7.182, 5.066, 23.016], [1.933, 3.652, 22.535], [0.244, 7.543, 20.771], [5.436, 3.649, 22.533], [3.682, 10.315, 23.021], [7.221, 10.098, 20.901], [8.932, 8.9, 22.536], [5.456, 8.59, 20.358], [0.184, 6.507, 24.544], [5.431, 0.929, 22.732], [7.183, 1.257, 24.542], [7.209, 4.733, 20.759], [0.242, 6.179, 19.312], [5.093, 4.707, 18.77], [8.932, 2.404, 24.117], [3.684, 3.698, 24.491], [3.628, 7.474, 20.757], [1.935, 7.651, 24.122], [1.933, 0.93, 22.731], [0.182, 1.258, 24.544], [3.684, 6.505, 24.542], [1.761, 2.119, 18.693], [5.546, 10.063, 18.956], [3.648, 4.816, 20.885], [0.183, 10.317, 23.02], [3.683, 5.066, 23.016], [8.903, 8.633, 20.39], [0.638, 7.843, 16.18], [5.45, 3.483, 20.311], [3.669, 6.089, 19.242], [7.203, 7.592, 20.439], [2.039, 10.048, 19.071], [3.497, 0.242, 17.142], [5.433, 7.652, 24.118], [1.933, 2.403, 24.12], [0.182, 8.948, 24.495], [3.824, 0.78, 19.125], [3.742, 10.051, 20.861], [3.681, 2.314, 20.489], [8.932, 0.927, 22.729], [1.989, 8.662, 20.512], [5.431, 8.901, 22.533], [7.212, 0.848, 19.26], [5.515, 2.016, 18.654], [5.433, 6.178, 22.727], [0.213, 4.85, 20.919], [7.18, 8.949, 24.492], [7.193, 2.283, 20.611], [7.183, 3.7, 24.494], [0.19, 2.303, 20.663], [0.18, 3.699, 24.491], [0.182, 5.067, 23.017], [8.933, 7.652, 24.121], [8.934, 6.179, 22.73], [0.17, 10.076, 20.831], [8.963, 3.479, 20.363], [7.183, 6.0, 18.572], [4.603, 7.241, 11.106], [9.013, 9.034, 16.682], [9.271, 7.424, 18.654], [9.995, 5.494, 15.208], [10.087, 1.979, 15.15], [0.904, 6.464, 15.072], [3.053, 8.671, 15.313], [0.532, 3.628, 17.057], [8.327, 3.631, 16.53], [7.673, 8.243, 14.927], [1.431, 1.335, 13.147], [7.178, 2.601, 14.179], [8.995, 3.455, 12.826], [8.382, 2.258, 15.524], [3.157, 8.549, 12.607], [9.43, 4.71, 18.761], [5.103, 7.38, 18.721], [0.489, 10.417, 17.141], [5.094, 1.206, 15.765]]}, "structure_after_r2SCAN": {"cell_angstrom": [10.5, 10.5, 30.0], "elements": "O O O O O O Si O Si Si Si O O O O O Si Si Si O O O O O O Si Si Si O O O Si O O O O Si O O O O Si O O O O Si Si O O Si Si O O Si O O O O O Si Si Si Si O O O Si O O O Si O O Hf O O Hf Hf Hf O O O Hf O O O O Hf O O O Hf O O Hf O O O O Hf O Hf O O Hf O O O O O O Hf Hf Hf O Hf Hf O O O Hf Hf O Hf O O O Hf O Hf O O O O O O O O Hf Hf O O Hf Sr Sr Sr O O O Mo O Sr O O Sr O O Mo O O O O Sr", "tags": "01000110010010111010110110011101111010000110111101110000110000011010101022221112112112212212212122211122122221112211111112221112121121212122221111111111111111111111", "positions_angstrom": [[2.609, 7.785, 8.491], [9.6, 5.967, 11.948], [5.663, 5.964, 8.708], [4.306, 8.141, 6.543], [8.296, 1.01, 6.38], [1.057, 9.908, 12.58], [8.056, 0.293, 11.389], [8.242, 5.737, 7.703], [5.286, 4.387, 8.642], [10.132, 4.424, 12.026], [10.488, 8.053, 6.657], [6.395, 3.799, 7.632], [3.271, 2.893, 11.773], [2.153, 3.563, 5.923], [5.227, 3.747, 10.088], [1.334, 9.915, 9.429], [2.56, 4.39, 11.598], [8.825, 5.439, 6.217], [1.29, 8.308, 9.275], [3.838, 4.085, 7.98], [4.744, 1.189, 10.375], [9.838, 2.519, 18.319], [0.274, 1.742, 6.213], [7.272, 4.736, 11.851], [7.417, 7.326, 12.518], [6.728, 1.001, 6.71], [0.624, 3.317, 6.457], [4.076, 9.336, 13.618], [7.666, 6.719, 10.072], [9.547, 0.016, 10.814], [6.477, 1.127, 8.338], [5.724, 0.283, 9.478], [3.53, 5.558, 11.919], [6.886, 10.139, 10.41], [5.784, 2.764, 12.372], [6.797, 8.0, 7.727], [0.754, 3.462, 9.59], [1.538, 8.068, 6.139], [9.853, 0.628, 8.407], [2.889, 5.972, 6.468], [6.051, 10.086, 6.286], [1.688, 8.518, 12.205], [0.943, 1.895, 10.021], [4.785, 4.361, 5.563], [4.13, 0.428, 13.645], [2.011, 4.356, 10.059], [4.769, 2.615, 11.176], [0.177, 0.49, 9.764], [9.567, 6.902, 5.919], [9.974, 3.945, 10.461], [7.236, 8.653, 13.517], [8.04, 6.154, 11.595], [9.976, 4.324, 5.887], [4.895, 9.647, 8.607], [7.15, 6.618, 8.52], [6.222, 2.207, 5.726], [5.596, 8.736, 13.359], [1.308, 7.779, 10.78], [7.487, 4.775, 5.454], [0.604, 3.731, 8.011], [3.409, 4.463, 6.446], [5.507, 8.925, 7.289], [6.265, 3.812, 6.012], [7.434, 3.162, 12.516], [1.359, 7.296, 13.216], [0.049, 7.833, 8.309], [7.918, 1.891, 11.529], [2.859, 7.511, 6.907], [1.178, 4.239, 12.511], [9.984, 9.557, 6.308], [7.854, 10.003, 12.782], [9.77, 0.587, 6.8], [9.713, 4.13, 22.108], [2.72, 9.381, 22.114], [7.963, 10.794, 22.593], [4.463, 1.735, 24.122], [2.9, 5.736, 15.446], [2.709, 9.598, 16.787], [2.733, 3.862, 19.996], [6.215, 2.882, 23.696], [2.751, 7.905, 18.253], [9.631, 10.509, 18.497], [4.469, 9.426, 24.073], [0.928, 1.244, 18.82], [8.386, 1.36, 16.176], [2.716, 6.659, 22.305], [7.966, 6.985, 24.117], [2.643, 5.3, 18.457], [7.965, 5.544, 22.591], [2.716, 4.131, 22.11], [1.014, 8.002, 20.357], [6.218, 4.128, 22.109], [4.464, 10.794, 22.596], [7.974, 10.568, 20.446], [9.715, 9.378, 22.111], [6.225, 9.073, 19.905], [0.966, 6.985, 24.119], [6.214, 1.407, 22.307], [7.965, 1.736, 24.117], [8.001, 5.193, 20.325], [1.004, 6.636, 18.897], [5.874, 5.163, 18.384], [9.714, 2.882, 23.692], [4.466, 4.176, 24.067], [4.419, 7.931, 20.343], [2.717, 8.13, 23.697], [2.716, 1.408, 22.306], [0.964, 1.736, 24.12], [4.467, 6.983, 24.118], [2.628, 2.48, 18.318], [6.34, 10.502, 18.427], [4.418, 5.271, 20.467], [0.965, 10.795, 22.595], [4.466, 5.544, 22.591], [9.653, 9.096, 19.998], [1.173, 8.03, 16.12], [6.23, 3.923, 19.904], [4.452, 6.535, 18.833], [7.949, 8.065, 20.012], [2.674, 10.451, 18.668], [4.146, 0.478, 16.735], [6.216, 8.131, 23.693], [2.715, 2.881, 23.695], [0.964, 9.427, 24.07], [4.526, 1.255, 18.698], [4.507, 10.522, 20.382], [4.463, 2.76, 20.116], [9.715, 1.406, 22.305], [2.76, 9.084, 20.128], [6.214, 9.379, 22.108], [7.968, 1.308, 18.799], [6.229, 2.445, 18.27], [6.216, 6.656, 22.302], [0.977, 5.316, 20.488], [7.963, 9.427, 24.067], [7.987, 2.744, 20.139], [7.965, 4.178, 24.069], [0.983, 2.767, 20.22], [0.962, 4.178, 24.066], [0.965, 5.546, 22.592], [9.716, 8.131, 23.696], [9.716, 6.658, 22.305], [0.911, 10.544, 20.453], [9.726, 3.962, 19.94], [7.933, 6.462, 18.144], [5.0, 7.148, 11.345], [9.652, 9.451, 16.36], [10.009, 7.896, 18.285], [10.738, 5.626, 15.167], [10.628, 2.552, 14.955], [1.556, 6.722, 14.972], [3.372, 8.718, 14.92], [1.233, 3.932, 16.824], [8.686, 4.166, 16.192], [7.783, 8.634, 14.989], [1.887, 1.37, 13.572], [7.291, 2.756, 14.142], [9.163, 3.541, 12.985], [8.889, 2.808, 15.223], [3.352, 8.697, 12.236], [10.193, 5.18, 18.325], [5.851, 7.846, 18.276], [1.209, 10.81, 16.552], [6.04, 0.793, 15.368]]}, "run_times": ["melt and quench of 2 cells with the learned potential PET-MAD, 64 runs (164 atoms): 2,013 to 4,847 s each on 4 vCPUs (AMD EPYC, Intel Xeon).", "r²SCAN relaxation, 128 runs (164 atoms): 104 to 1,006 s each on 16 vCPUs (AMD EPYC, Intel Xeon).", "HSE06 single point, 4 runs (164 atoms): 482 to 941 s each on 16 vCPUs (AMD EPYC, Intel Xeon)."]}